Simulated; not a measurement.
{"formula": "TlMnRhSe3", "space_group": "Cmcm", "property": "effective masses", "method": {"name": "r²SCAN without spin–orbit coupling or phonons, as the bare bands' conductivity masses, averaged over each edge's carriers at 300 K", "program": "The DFT code and BoltzTraP2 26.3.1", "known_error": "Our tests don't cover masses that fail their checks, or that are from a gap under 0.1 eV."}, "notes": ["The remaining notes are on the crystal's structure and ground state.", "r²SCAN can choose the wrong magnetic order, or give one to a crystal that really has none."], "caution": "Some of these results are doubtful; see the notes after them.", "structure": {"cell": {"a": 3.851, "b": 14.52, "c": 9.814}, "sites": [["Tl", "4c", 0, 0.2434, 0.25], ["Mn", "4c", 0, 0.5351, 0.25], ["Rh", "4a", 0, 0, 0], ["Se", "4c", 0, 0.9319, 0.25], ["Se", "8f", 0, 0.3845, 0.5314]], "relaxed_in": "r²SCAN", "starting_structure": "a calculated one from the Open Quantum Materials Database"}, "values": {"electron_mass_mₑ": null, "hole_mass_mₑ": null}, "ground_state": {"method": "r²SCAN", "program": "dft", "energy_above_hull_meV_per_atom": 77, "magnetic_order": "antiferromagnetic"}, "notes_on_the_results": {"notes": ["Carrier masses, by BoltzTraP2 on the DFT code's bands in r²SCAN without spin–orbit coupling, whose gap is 0.07 eV. They are averaged over the carriers in all of a band edge's valleys at 300 K, with one relaxation time, and over magnetic domains. The figures in these notes are only a guide, and aren't given as values.", "Electrons: 0.15 mₑ along c, 1.17 along b and 1.20 along a, with a harmonic mean of 0.36. Their density-of-states mass, with all bands and valleys, is 0.83 mₑ. At the edge's own wavevector, the next band of its spin lies 0.32 eV higher. Among the states within 0.1 eV of the edge, that vertical distance falls to about 0.05 eV.", "Holes: 0.40 mₑ along c, 4.59 along a and 4.99 along b, with a harmonic mean of 1.04. Their density-of-states mass, with all bands and valleys, is 4.86 mₑ. At the edge's own wavevector, the next band of its spin lies 0.21 eV lower. Among the states within 0.1 eV of the edge, that vertical distance falls to zero.", "The magnetic cell is twice as large as the crystal's primitive cell. That folds the bands, so the next band can be the same one, brought from another wavevector.", "With a gap under 0.1 eV the masses are unsure, since a slight error in the levels could close it, or change a light mass greatly.", "The remaining notes are on the crystal's structure and ground state.", "In its magnetic order, a distortion shifts atoms by up to 0.01 Å, which is averaged out in the structure that is given.", "The ground state's band edges weren't searched for again with spin–orbit coupling, so its gap with that may be too wide.", "Calculated moments can open a gap as narrow as this crystal's in one that is really a metal, as r²SCAN's do in TaSe₂, though a real gap may also be wider."]}, "run_times": {"this_property": ["r²SCAN single point with band energies, 7 runs (24 atoms, 168 k-points, spin-polarised): from 69 s (bands at 1 k-point) to 4.4 min (bands at 252 k-points) on 16 vCPUs (Intel Xeon), summing to 19 min.", "BoltzTraP2, band interpolation and Boltzmann transport (24 atoms, 14 bands, 766 irreducible k-points): 17 s on 4 vCPUs (AMD EPYC).", "Together these used 5.2 vCPU-hours."]}}